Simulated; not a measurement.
{"formula": "MgFe6Ge6", "space_group": "Immm", "property": "relaxed structure and formation energy", "method": {"name": "r²SCAN", "program": "dft", "known_error": "On magnetic metals in our tests, it missed measured formation enthalpies by 0.08 eV per atom and volumes by 2% on average. Its competing phases and elements may have used any of our builds. Put on one zero, their energies agreed within 0.13 meV per atom in nine of ten, but about one magnetic run in fifty ended in another state."}, "notes": ["A learned potential took the relaxation's first steps, and DFT finished it. No distortion of lower symmetry was looked for, except any that an order of spins or orbitals brings, so the crystal may be unstable against one.", "The hull is built from a list of measured and predicted phases of these elements, in the same method. Most of those were relaxed by a learned potential and then loosely by DFT, which in a few left the potential's cell as it was.", "In our tests the cohesive energies of 22 transition metals missed by 0.4 eV per atom on average, and a compound carries its elements' errors in proportion.", "The states at the Fermi level are averaged over about 0.1 eV.", "A label such as Fe1 counts that element's sites, in the structure's order.", "The formation energy is relative to hcp Mg, ferromagnetic bcc Fe and diamond Ge.", "r²SCAN puts the magnetic metals Cr, Fe and Co too low in energy beside many of their compounds, so one that has been made can seem unstable, most of all where that element is among its competing phases. In our tests, the formation energies of CoSb, Co₂P, Zr₂Co, HfCo₂, FeGe, FeSi and Cr₃Si lay about 0.1 to 0.2 eV per atom above measured ones, but those of Pt's alloys with Cr or Fe (CrPt₃, FePt, FePt₃ and Fe₃Pt) lay about as far below.", "r²SCAN can give a metal moments that are too large, or that the real one lacks, and can choose the wrong order."], "structure": {"cell": {"a": 5.071, "b": 8.095, "c": 8.778}, "sites": [["Mg", "2a", 0, 0, 0], ["Fe", "4h", 0, 0.2481, 0.5], ["Fe", "8k", 0.25, 0.25, 0.25], ["Ge", "4g", 0, 0.3412, 0], ["Ge", "4i", 0, 0, 0.3314], ["Ge", "4j", 0.5, 0, 0.1634]], "relaxed_in": "r²SCAN", "before_relaxation": {"source": "a calculated one from the Alexandria database", "space_group": "Immm", "cell": {"a": 5.056, "b": 8.059, "c": 8.748}, "sites": [["Mg", "2a", 0, 0, 0], ["Fe", "4h", 0, 0.2492, 0.5], ["Fe", "8k", 0.25, 0.25, 0.25], ["Ge", "4g", 0, 0.3414, 0], ["Ge", "4i", 0, 0, 0.3333], ["Ge", "4j", 0.5, 0, 0.1654]]}}, "values": {"formation_energy_eV_per_atom": -0.058, "energy_above_hull_meV_per_atom": 29, "cohesive_energy_eV_per_atom": 4.13, "band_gap_eV": 0.0, "states_at_fermi_level_per_eV_per_atom": 0.27, "unenhanced_sommerfeld_coefficient_mJ_per_K2_per_mol_of_atoms": 0.63, "density_g_per_cm3": 7.33, "volume_Å3_per_atom": 13.86, "magnetic_order": "antiferromagnetic", "kind_of_order_is_decided_in_this_method": true, "net_moment_μB_per_formula_unit": 0.0, "dimensions_of_bonding": 3, "is_polar": false, "nearest_neighbours_Å": {"Fe–Ge": 2.49, "Ge–Ge": 2.57, "Mg–Ge": 2.76}, "neighbours": {"Mg": "8 Ge (2 at 2.76 and 6 at 2.91 Å) and 12 Fe (8 at 3.24 and 4 at 3.25 Å)", "Fe1": "6 Ge (4 at 2.49 and 2 at 2.64 Å) and 4 Fe at 2.53 Å", "Fe2": "6 Ge (2 at 2.49, 2 at 2.51 and 2 at 2.64 Å), 4 Fe (2 at 2.53 and 2 at 2.54 Å) and 2 Mg at 3.24 Å", "Ge1": "1 Ge at 2.57 Å, 6 Fe at 2.64 Å and 1 Mg at 2.76 Å", "Ge2": "6 Fe at 2.49 Å, 1 Mg at 2.91 Å and 3 Ge (2 at 2.93 and 1 at 2.96 Å)", "Ge3": "6 Fe (2 at 2.49 and 4 at 2.51 Å), 3 Ge (1 at 2.87 and 2 at 2.93 Å) and 2 Mg at 2.91 Å"}, "lowest_mixture_of_other_formulas": [{"formula": "Fe3Ge", "space_group": "Pm-3m", "share_of_atoms": 0.615, "formation_energy_eV_per_atom": -0.075, "structure_is_from": "the Materials Project"}, {"formula": "Ge", "share_of_atoms": 0.269}, {"formula": "Mg2Ge", "space_group": "Fm-3m", "share_of_atoms": 0.115, "formation_energy_eV_per_atom": -0.351, "structure_is_from": "the Materials Project"}], "energy_above_that_mixture_meV_per_atom": 29}, "measured": ["Measured on MgFe6Ge6 (P6/mmm): density 7.3 g/cm³.", "Measured on MgFe6Ge6 (P6/mmm): volume 13.76 Å³/atom (diffraction)."], "notes_on_the_results": {"notes": ["Another structure of this formula, a measured one (COD 1535623) in space group P6/mmm, lies 4 meV per atom below the crystal, which counts as a tie, and has nearly the same volume."]}, "run_times": {"relaxation_and_ground_state": ["The learned potential PET-OMat, first guess at the structure, which DFT may not use (13 atoms): 7 s on 4 vCPUs (AMD EPYC).", "r²SCAN single point, 2 runs (13 atoms): 9 s (48 k-points, spin-polarised) and 13 s (256 k-points, light settings) on 4 vCPUs (AMD EPYC).", "r²SCAN single point, 19 runs (spin-polarised): from 8 s (13 atoms, 256 k-points, light settings) to 34 s (26 atoms, 240 k-points) on 16 vCPUs, summing to 5.7 min.", "r²SCAN relaxation, 5 runs (spin-polarised): from 23 s (13 atoms, 540 k-points, 5 steps) to 42 s (13 atoms, 256 k-points, 7 steps) on 16 vCPUs, summing to 2.6 min.", "r²SCAN single point with band energies (26 atoms, 240 k-points, bands at 137 k-points, spin-polarised): 83 s on 16 vCPUs (AMD EPYC).", "Together these used 2.6 vCPU-hours."]}}